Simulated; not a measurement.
{"formula": "PuSeI", "space_group": "Pmmn", "property": "Bader charges", "method": {"name": "r²SCAN+rVV10, with Bader's analysis of the density", "program": "our DFT code", "known_error": "In our tests on over 100 crystals, our DFT code's and VASP's mean charges of an element differed by 0.01 e in the median, and by about 0.3 e at most, in perchlorates, where our DFT code's match a calculation with all the electrons."}, "notes": ["A Bader charge is not an oxidation state: in a salt it's usually smaller, and in an alloy it also counts how the atoms share the space.", "Our own script averages the atoms' charges, and gives any maximum of the density on a bond between two like atoms of a non-metal or metalloid to those atoms.", "The values leave out spin–orbit coupling.", "The remaining notes are on the crystal's structure and ground state.", "A partly filled 5f shell has several states in r²SCAN, and a calculation can end in one that is up to 0.1 eV per atom above the lowest, with another gap and another ranking of the magnetic orders.", "r²SCAN puts the filled 5f levels of plutonium too high and the empty ones too low, so the real gap may be much wider than r²SCAN's.", "With spin–orbit coupling a gap in r²SCAN+rVV10 is usually too narrow, so it needn't be nearer the real one than the gap without.", "r²SCAN+rVV10 can choose the wrong magnetic order, or give one to a crystal that really has none."], "caution": "The crystal's structure or ground state is in some doubt; see the notes after the results.", "values": {"mean_charges_e": {"Pu": 1.75, "Se": -1.16, "I": -0.6}, "mean_basin_volumes_Å3": {"Pu": 22.2, "Se": 36.6, "I": 51.5}}, "structure": {"origin_choice": 2, "cell": {"a": 4.438, "b": 5.724, "c": 8.76}, "sites": [["Pu", "2a", 0.25, 0.25, 0.1337], ["Se", "2b", 0.25, 0.75, 0.085], ["I", "2b", 0.25, 0.75, 0.6187]], "relaxed_in": "r²SCAN+rVV10", "starting_structure": "a calculated one, made by putting other elements into a structure from the Materials Project or the Crystallography Open Database and relaxing it with the learned potential PET-OMat"}, "ground_state": {"method": "r²SCAN+rVV10", "program": "our DFT code", "energy_above_hull_meV_per_atom": 41, "magnetic_order": "antiferromagnetic"}, "notes_on_the_results": {"notes": ["The remaining notes are on the crystal's structure and ground state.", "The ground state's moments on plutonium are the spins alone, without the orbital moments that spin–orbit coupling brings. The real moments on plutonium, and their order, may be quite different, or they may vanish.", "In its magnetic order, a distortion shifts atoms by up to 0.01 Å, which is averaged out in the structure that is given.", "The ground state's band edges weren't searched for again with spin–orbit coupling, so its gap with that may be too wide."]}, "run_times": {"this_property": ["Our DFT code, r²SCAN+rVV10 single point with Bader charges (24 atoms, 64 k-points, spin-polarised): 22 min on 32 vCPUs (Intel Xeon)."]}}